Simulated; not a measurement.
{"defect": "a vacancy of O", "place": "5.9 Å into the monoclinic ZrO₂ from interface 2, monoclinic ZrO₂(001) over amorphous SiO₂", "stack": "monoclinic ZrO₂(001) on amorphous SiO₂", "series": ["the O vacancy in a stack of monoclinic ZrO₂(001) on amorphous SiO₂, by its depth at interface 2, monoclinic ZrO₂(001) over amorphous SiO₂"], "model": "The clean cell has 267 atoms and is 11.6 × 11.7 Å in the plane. It repeats 13 Å of monoclinic ZrO₂ and 14 Å of amorphous SiO₂, with no vacuum. The periodic stack has 13 Å of monoclinic ZrO₂(001), at its own lattice, and 14 Å of amorphous SiO₂, with two abrupt interfaces and no hydrogen. The glass was melted and quenched between the crystal's faces, with springs to keep the crystal whole, on the learned potential NEP89, and then annealed on the learned potential PET-MAD, while a restraint kept the layers from polarising along the normal. This one was chosen from 8 that r²SCAN relaxed, by their energies, gaps, built-in fields and odd coordinations. It was made with Hf, of which Zr then replaced all. r²SCAN aged it by keeping whichever of 419 local disturbances lowered it, and relaxed its atoms and its period. It is one model of many possible local structures.", "method": "Plane-wave PAW DFT in our DFT code, with waves that fade out about a cutoff of 510 eV and end at 561, the one k-point (¼, ¼, ¼) and 0.01 eV of Gaussian smearing. The meta-GGA r²SCAN and the screened hybrid HSE06 each relaxed all the atoms, at a fixed lattice. The learned potential PET-MAD, which knows no charge, relaxed 36 starts near this site and proposed 4 forms. Rough neutral single points, and then the relaxed states' orbitals, suggested which charges could be stable with the Fermi level between about -0.2 and 5.5 eV on HSE06's scale below. No charge past ±4 was tried, nor past ±2 in a cell that differs from the clean one only by an O atom or an added H. r²SCAN relaxed the likeliest forms, and some that were built by rule, with the charge +2, +1, 0, −1 or −2. In each charge that it held, it also relaxed any new form among the lowest two that another learned potential found from those forms and 32 or more distortions. That search had two rounds, whose starts and forms are counted together, repeats included. The second had more and other distortions, and handed up to twice as many forms to r²SCAN. HSE06 relaxed the lowest of them and further starts, with the charge +2, +1, 0, −1 or −2. Each charge's lowest state was then solved again, in every functional, with a free spin and a search for lower electronic states. A charge counts only if it stays at the defect. Its periodic images are removed by this study's own solution of Komsa and Pasquarello's model, with a Gaussian charge and a fitted dipole between layers of calculated permittivity, lined up at the far atoms. As a check, HSE06 relaxed each state again in a cell of twice the area, without that search. A layer's band edges are calculated apart, in the same functional on a k-mesh, and lined up by the potential at its inner atoms. They are the bulk material's, and lack a thin layer's confinement, though a monolayer's are those of the lone sheet. A crystal's have r²SCAN's shift from spin–orbit coupling, which nothing else has, and a glass's lie in the tails of its bands. No energy has vibrations or temperature.", "known_errors": "Against 10 measured levels of dangling bonds at Si and SiC under SiO₂, HSE06 was 0.58 eV off on average (28% of the gap). That failed our check, as it did no better between like cases than predicting no change. On Si its +1/0 levels were on average 0.31 eV too low (28%), and its 0/−1 levels 0.13 eV too high (12%). On SiC those of a C adatom over a second-layer C, which may not be the measured centre, were 2.01 eV too high (62%). Against 46 measured levels of main-group defects in bulk crystals, placed in the middle of such stacks' channels, HSE06 gave a value for 43, and was 0.13 eV off on average (7% of the gap). That missed our marks, but beat predicting no change between like cases. Against 24 measured levels of transition metals placed likewise, HSE06 was 0.18 eV off on average (13% of the gap). That passed our check. Against 9 measured levels in insulators, which are less surely assigned, HSE06 gave a value for 7, and was 0.54 eV off on average (8% of the insulator's calculated gap), mostly too low. That missed our marks, but beat predicting no change between like cases. Against 36 measured valence offsets at insulators, HSE06 was 0.73 eV off on average (36% of their size), mostly too low. That missed our marks, but beat predicting no change between like cases. HSE06's isotropic hyperfine couplings were a median of 22% from 9 measured ones. That missed our marks, but beat predicting no change between like cases. A 4×4 k-mesh moved r²SCAN's formation energies of seven defects by up to 0.03 eV (about 1%) in a stack on Si that is 12 Å wide, and a Si vacancy's by 0.18 eV (about 5%) in one of 11 Å. The search for forms had one round unless the method says two, and it can miss a lower one, above all in a glass. After one round, a harder search put some charge over 0.1 eV lower in r²SCAN in 18 of 70 random defects, by 0.55 eV on average (19% of those formation energies) and up to 1.3. After two, a third round did so in 8 of 50 others, by 0.47 eV on average (23% of those formation energies) and up to 1.0. A state with fewer than two unpaired electrons had our DFT code's light search for lower electronic states, and its standard one lowered none of 180 such states. In 139 defects, VASP's r²SCAN levels on the same structures differed by 0.02 eV on average (0.8% of the first layer's HSE06 gap).", "notes": ["In charge −2 the atoms ended in different forms in HSE06 and r²SCAN, so part of their difference is one of structure."], "conventions": "Edges, levels and orbitals count from each functional's own valence edge of monoclinic ZrO₂, where that layer comes nearest to the defect. A formation energy has the Fermi level there, and exchanges atoms with O₂ molecules. Atoms keep their numbers in the clean stack. The near atoms' places count from the defect's centre, with z across the layers. Each is at its periodic image nearest that, so a bond may cross the cell's edge. An IAO charge is an atom's charge in our DFT code's intrinsic atomic orbitals. A distortion includes any shift of whole layers against each other, which so small a cell can exaggerate.", "the_site_in_the_clean_stack_in_HSE06": {"atoms": [{"atom": "O51", "bonds_angstrom": ["Zr 2.062", "Zr 2.064", "Zr 2.111"], "bond_angles_degrees": [106.4, 109.6, 142.4], "iao_charge": -0.77}], "distances_between_its_neighbours_angstrom": [3.34, 3.41, 3.91]}, "band_edges_eV": {"HSE06": {"monoclinic ZrO₂": {"valence": 0.0, "conduction": 5.21}, "amorphous SiO₂": {"valence": -0.6, "conduction": 6.87}}, "HISS": {"monoclinic ZrO₂": {"valence": 0.0, "conduction": 6.04}, "amorphous SiO₂": {"valence": -0.67, "conduction": 7.87}}, "TASK": {"monoclinic ZrO₂": {"valence": 0.0, "conduction": 4.91}, "amorphous SiO₂": {"valence": -0.52, "conduction": 7.98}}, "r²SCAN": {"monoclinic ZrO₂": {"valence": 0.0, "conduction": 4.15}, "amorphous SiO₂": {"valence": -0.45, "conduction": 5.92}}, "G₀W₀ from HSE06, in the bulk crystal, on HSE06's scale, with no like correction to the defect's levels": {"known_error": "G₀W₀'s edges aren't shown to be better than the hybrids'. It has no vertex terms or vibrations, its gap of Si is 1.41 eV, or 26% over the 1.12 measured at room temperature, and a start from r²SCAN made seven crystals' gaps 6 to 15% narrower.", "monoclinic ZrO₂": {"valence": -0.73, "conduction": 5.27}}}, "lowest held charges as the Fermi level rises through the gap of monoclinic ZrO₂": {"HSE06": ["+2", "+1", "0", "−1", "−2"], "HISS": ["+2", "+1", "0", "−1", "−2"], "TASK": ["+2", "+1", "0", "−1", "−2"], "r²SCAN": ["+2", "+1", "0"]}, "charge_transition_levels": [{"charges": "+2/+1", "eV": {"HSE06": 3.78, "HISS": 4.37, "TASK": 3.44, "r²SCAN": 3.01}, "against monoclinic ZrO₂": {"in the gap": ["HSE06", "HISS", "TASK", "r²SCAN"]}, "in_HSE06": {"both_charges_can_be_the_lowest": true, "mass_weighted_distortion_angstrom_root_u": 2.9, "from the edges of monoclinic ZrO₂, eV": {"over_valence": 3.78, "under_conduction": 1.43}, "from the edges of amorphous SiO₂, eV": {"over_valence": 4.38, "under_conduction": 3.09}, "at the fixed atoms of charge +2": {"vertical_level_eV": 4.91, "relaxation_energy_eV": 1.14}, "at the fixed atoms of charge +1": {"vertical_level_eV": 2.53, "relaxation_energy_eV": 1.24}, "eV in a cell of twice the area": 3.74}}, {"charges": "+1/0", "eV": {"HSE06": 4.17, "HISS": 4.8, "TASK": 3.86, "r²SCAN": 3.45}, "against monoclinic ZrO₂": {"in the gap": ["HSE06", "HISS", "TASK", "r²SCAN"]}, "in_HSE06": {"both_charges_can_be_the_lowest": true, "mass_weighted_distortion_angstrom_root_u": 2.7, "from the edges of monoclinic ZrO₂, eV": {"over_valence": 4.17, "under_conduction": 1.04}, "from the edges of amorphous SiO₂, eV": {"over_valence": 4.77, "under_conduction": 2.7}, "at the fixed atoms of charge +1": {"vertical_level_eV": 5.07, "relaxation_energy_eV": 0.9}, "at the fixed atoms of charge 0": {"vertical_level_eV": 3.14, "relaxation_energy_eV": 1.02}, "eV in a cell of twice the area": 4.15}}, {"charges": "0/−1", "eV": {"HSE06": 5.06, "HISS": 5.81, "TASK": 4.71, "r²SCAN": 4.23}, "against monoclinic ZrO₂": {"in the gap": ["HSE06", "HISS", "TASK"], "over the conduction edge": ["r²SCAN"]}, "in_HSE06": {"both_charges_can_be_the_lowest": true, "mass_weighted_distortion_angstrom_root_u": 2.2, "from the edges of monoclinic ZrO₂, eV": {"over_valence": 5.06, "under_conduction": 0.15}, "from the edges of amorphous SiO₂, eV": {"over_valence": 5.66, "under_conduction": 1.81}, "at the fixed atoms of charge −1": {"vertical_level_eV": 4.2, "relaxation_energy_eV": 0.86}, "eV in a cell of twice the area": 5.06}}, {"charges": "−1/−2", "eV": {"HSE06": 5.21, "HISS": 6.02, "TASK": 4.87, "r²SCAN": 4.37}, "against monoclinic ZrO₂": {"over the conduction edge": ["HSE06", "r²SCAN"], "in the gap": ["HISS", "TASK"]}, "in_HSE06": {"both_charges_can_be_the_lowest": true, "mass_weighted_distortion_angstrom_root_u": 2.0, "from the edges of monoclinic ZrO₂, eV": {"over_valence": 5.21, "under_conduction": 0.0}, "from the edges of amorphous SiO₂, eV": {"over_valence": 5.81, "under_conduction": 1.66}, "at the fixed atoms of charge −1": {"vertical_level_eV": 5.7, "relaxation_energy_eV": 0.5}, "at the fixed atoms of charge −2": {"vertical_level_eV": 4.53, "relaxation_energy_eV": 0.68}, "eV in a cell of twice the area": 5.23}}], "U = E(q+1) + E(q−1) − 2E(q), in eV, by q": {"+1": {"HSE06": 0.39, "HISS": 0.43, "TASK": 0.42, "r²SCAN": 0.44}, "0": {"HSE06": 0.89, "HISS": 1.01, "TASK": 0.85, "r²SCAN": 0.78}, "−1": {"HSE06": 0.15, "HISS": 0.22, "TASK": 0.17, "r²SCAN": 0.14}}, "charge_states": [{"charge": "+2", "formation_energy_eV": {"HSE06": -1.72, "HISS": -2.53, "r²SCAN": -0.02}, "in_HSE06": {"net_spin_moment_mu_B": 0, "atoms": [{"atom": "Zr29", "bonds_angstrom": {"O56": 2.021, "O79": 2.038, "O81": 2.089, "O76": 2.097, "O69": 2.145, "O70": 2.159}, "iao_charge": 1.57, "iao_charge_in_the_clean_stack": 1.59}, {"atom": "Zr21", "bonds_angstrom": {"O64": 2.029, "O54": 2.03, "O62": 2.056, "O86": 2.075, "O73": 2.136, "O75": 2.361}, "iao_charge": 1.57, "iao_charge_in_the_clean_stack": 1.6}, {"atom": "Zr20", "bonds_angstrom": {"O101": 2.014, "O86": 2.057, "O100": 2.066, "O76": 2.082, "O120": 2.164, "O65": 2.286}, "iao_charge": 1.6, "iao_charge_in_the_clean_stack": 1.61}], "distances_across_the_defect_angstrom": {"Zr21–Zr20": 3.68, "Zr29–Zr20": 3.8, "Zr29–Zr21": 4.33}, "largest_move_of_a_host_atom_angstrom": {"within 5 Å": 0.41, "beyond": 0.13}, "localised_orbitals": [{"eV": 4.7, "spin": "both", "filling": 0.0, "share_on_the_near_atoms": 0.75, "largest_shares": {"Zr21": 0.23, "Zr20": 0.14, "Zr29": 0.07, "O86": 0.07}}], "included_correction_for_periodic_images_eV": 0.04, "near_atoms_angstrom": {"O76": [1.93, -0.58, -0.65], "Zr20": [0.39, -1.16, -1.94], "Zr29": [1.94, 0.77, 0.96], "Zr21": [-2.22, -0.37, 0.54], "O86": [-1.53, -1.26, -1.21], "O81": [0.5, 0.2, 2.36], "O100": [-0.07, 0.76, -2.55], "O56": [0.72, 2.37, 1.04], "O75": [-2.28, 1.55, -0.83], "O54": [-1.53, -2.11, 1.34], "O62": [-2.0, 1.28, 1.74], "O65": [0.67, -2.93, -0.52], "O70": [2.68, -1.03, 1.89], "Zr15": [-1.01, 2.6, -2.24], "O69": [3.13, 1.75, -0.54], "Zr35": [-0.29, 2.09, 2.98], "Zr24": [2.53, -2.67, 0.49], "O120": [1.96, -0.63, -3.33], "O64": [-3.94, -0.64, -0.5], "O101": [0.39, -2.76, -3.15], "O73": [-3.55, -0.81, 2.14], "O79": [3.48, 1.53, 2.06]}}, "change of HSE06's formation energy in a cell of twice the area, eV": 0.05}, {"charge": "+1", "formation_energy_eV": {"HSE06": 2.06, "HISS": 1.83, "r²SCAN": 2.99}, "in_HSE06": {"net_spin_moment_mu_B": 1, "atoms": [{"atom": "Zr29", "bonds_angstrom": {"O56": 2.04, "O81": 2.093, "O76": 2.108, "O79": 2.11, "O70": 2.166, "O69": 2.168}, "iao_charge": 1.49, "iao_charge_in_the_clean_stack": 1.59}, {"atom": "Zr21", "bonds_angstrom": {"O54": 2.027, "O86": 2.085, "O62": 2.092, "O64": 2.092, "O73": 2.227, "O75": 2.378}, "iao_charge": 1.43, "iao_charge_in_the_clean_stack": 1.6}, {"atom": "Zr20", "bonds_angstrom": {"O100": 2.058, "O86": 2.071, "O101": 2.078, "O76": 2.117, "O120": 2.204, "O65": 2.295}, "iao_charge": 1.46, "iao_charge_in_the_clean_stack": 1.61}], "distances_across_the_defect_angstrom": {"Zr21–Zr20": 3.47, "Zr29–Zr20": 3.59, "Zr29–Zr21": 4.11}, "largest_move_of_a_host_atom_angstrom": {"within 5 Å": 0.2, "beyond": 0.07}, "hirshfeld_spins": {"Zr21": 0.29, "Zr20": 0.26, "Zr29": 0.18}, "hyperfine_couplings_MHz": [{"atom": "Zr21", "isotope": "Zr-91", "isotropic": -78.9, "principal_values": [-104.2, -70.7, -61.8]}, {"atom": "Zr29", "isotope": "Zr-91", "isotropic": -39.2, "principal_values": [-53.8, -34.1, -29.8]}, {"atom": "Zr20", "isotope": "Zr-91", "isotropic": -26.4, "principal_values": [-48.4, -19.3, -11.6]}, {"atom": "O81", "isotope": "O-17", "isotropic": -12.5, "principal_values": [-18.9, -9.4, -9.3]}], "localised_orbitals": [{"eV": 2.92, "spin": "up", "filling": 1.0, "share_on_the_near_atoms": 0.89, "largest_shares": {"Zr21": 0.24, "Zr20": 0.2, "Zr29": 0.13, "O76": 0.07}}, {"eV": 4.84, "spin": "down", "filling": 0.0, "share_on_the_near_atoms": 0.8, "largest_shares": {"Zr21": 0.2, "Zr20": 0.19, "Zr29": 0.13, "O76": 0.06}}], "included_correction_for_periodic_images_eV": 0.01, "near_atoms_angstrom": {"Zr21": [-2.08, -0.38, 0.49], "Zr20": [0.4, -1.1, -1.84], "Zr29": [1.86, 0.72, 0.9], "O76": [2.12, -0.64, -0.69], "O86": [-1.58, -1.35, -1.29], "O81": [0.55, 0.24, 2.46], "O100": [-0.08, 0.77, -2.56], "O56": [0.74, 2.41, 1.08], "O75": [-2.29, 1.57, -0.84], "O62": [-1.98, 1.3, 1.73], "O54": [-1.51, -2.13, 1.34], "O65": [0.71, -2.93, -0.49], "O70": [2.67, -1.04, 1.88], "Zr15": [-1.02, 2.6, -2.23], "O69": [3.1, 1.76, -0.54], "Zr35": [-0.29, 2.12, 2.98], "Zr24": [2.57, -2.67, 0.5], "O120": [1.95, -0.62, -3.33], "O64": [-3.9, -0.62, -0.51], "O101": [0.35, -2.75, -3.1], "O73": [-3.51, -0.81, 2.15], "O79": [3.44, 1.52, 2.04]}}, "change of HSE06's formation energy in a cell of twice the area, eV": 0.01}, {"charge": "0", "formation_energy_eV": {"HSE06": 6.22, "HISS": 6.63, "r²SCAN": 6.44}, "in_HSE06": {"net_spin_moment_mu_B": 0, "atoms": [{"atom": "Zr29", "bonds_angstrom": {"O56": 2.054, "O81": 2.093, "O76": 2.116, "O70": 2.175, "O69": 2.209, "O79": 2.313}, "iao_charge": 1.36, "iao_charge_in_the_clean_stack": 1.59}, {"atom": "Zr21", "bonds_angstrom": {"O54": 2.027, "O86": 2.077, "O62": 2.113, "O64": 2.163, "O73": 2.341, "O75": 2.397}, "iao_charge": 1.35, "iao_charge_in_the_clean_stack": 1.6}, {"atom": "Zr20", "bonds_angstrom": {"O100": 2.053, "O86": 2.065, "O76": 2.124, "O101": 2.151, "O120": 2.25, "O65": 2.342}, "iao_charge": 1.34, "iao_charge_in_the_clean_stack": 1.61}], "distances_across_the_defect_angstrom": {"Zr21–Zr20": 3.33, "Zr29–Zr20": 3.37, "Zr29–Zr21": 3.83}, "largest_move_of_a_host_atom_angstrom": {"within 5 Å": 0.16, "beyond": 0.06}, "localised_orbitals": [{"eV": 3.45, "spin": "both", "filling": 1.0, "share_on_the_near_atoms": 0.89, "largest_shares": {"Zr21": 0.23, "Zr20": 0.21, "Zr29": 0.21, "O76": 0.05}}, {"eV": 5.4, "spin": "both", "filling": 0.0, "share_on_the_near_atoms": 0.4, "largest_shares": {"Zr29": 0.11, "Zr21": 0.06, "Zr24": 0.04, "Zr20": 0.04}}], "included_correction_for_periodic_images_eV": 0.0, "near_atoms_angstrom": {"Zr29": [1.72, 0.65, 0.82], "Zr21": [-1.95, -0.38, 0.47], "Zr20": [0.41, -1.05, -1.79], "O76": [2.22, -0.69, -0.74], "O86": [-1.57, -1.38, -1.31], "O81": [0.54, 0.25, 2.5], "O100": [-0.08, 0.77, -2.6], "O56": [0.75, 2.44, 1.1], "O75": [-2.3, 1.59, -0.85], "O62": [-1.98, 1.32, 1.73], "O54": [-1.5, -2.15, 1.34], "O65": [0.73, -2.97, -0.49], "O70": [2.63, -1.03, 1.86], "Zr15": [-1.01, 2.59, -2.22], "O69": [3.06, 1.75, -0.55], "Zr35": [-0.29, 2.13, 2.98], "Zr24": [2.58, -2.67, 0.49], "O120": [1.97, -0.6, -3.35], "O64": [-3.87, -0.62, -0.51], "O101": [0.36, -2.75, -3.1], "O73": [-3.49, -0.82, 2.17], "O79": [3.47, 1.53, 2.04]}}, "change of HSE06's formation energy in a cell of twice the area, eV": 0.0}, {"charge": "−1", "formation_energy_eV": {"HSE06": 11.28, "HISS": 12.44, "r²SCAN": 10.67}, "in_HSE06": {"net_spin_moment_mu_B": 1, "atoms": [{"atom": "Zr29", "bonds_angstrom": {"O56": 2.076, "O81": 2.131, "O76": 2.179, "O69": 2.229, "O70": 2.243, "O79": 2.429}, "iao_charge": 1.17, "iao_charge_in_the_clean_stack": 1.59}, {"atom": "Zr21", "bonds_angstrom": {"O54": 2.026, "O86": 2.072, "O62": 2.117, "O64": 2.167, "O73": 2.353, "O75": 2.415}, "iao_charge": 1.35, "iao_charge_in_the_clean_stack": 1.6}, {"atom": "Zr20", "bonds_angstrom": {"O86": 2.075, "O100": 2.091, "O76": 2.172, "O120": 2.239, "O101": 2.242, "O65": 2.368}, "iao_charge": 1.24, "iao_charge_in_the_clean_stack": 1.61}], "distances_across_the_defect_angstrom": {"Zr29–Zr20": 3.2, "Zr21–Zr20": 3.31, "Zr29–Zr21": 3.74}, "largest_move_of_a_host_atom_angstrom": {"within 5 Å": 0.2, "beyond": 0.08}, "hirshfeld_spins": {"Zr29": 0.37, "Zr20": 0.21, "Zr13": 0.08, "Zr24": 0.07}, "hyperfine_couplings_MHz": [{"atom": "Zr29", "isotope": "Zr-91", "isotropic": -23.6, "principal_values": [-41.8, -24.7, -4.2]}, {"atom": "Zr21", "isotope": "Zr-91", "isotropic": 26.4, "principal_values": [23.5, 25.9, 29.9]}, {"atom": "O100", "isotope": "O-17", "isotropic": -7.7, "principal_values": [-15.0, -4.2, -3.9]}, {"atom": "Zr13", "isotope": "Zr-91", "isotropic": 9.5, "principal_values": [4.7, 10.7, 13.0]}], "localised_orbitals": [{"eV": 3.37, "spin": "up", "filling": 1.0, "share_on_the_near_atoms": 0.89, "largest_shares": {"Zr29": 0.26, "Zr20": 0.24, "Zr21": 0.19, "O76": 0.04}}, {"eV": 3.55, "spin": "down", "filling": 1.0, "share_on_the_near_atoms": 0.89, "largest_shares": {"Zr21": 0.24, "Zr20": 0.23, "Zr29": 0.22, "O86": 0.04}}, {"eV": 4.47, "spin": "up", "filling": 1.0, "share_on_the_near_atoms": 0.8, "largest_shares": {"Zr29": 0.29, "Zr20": 0.15, "O76": 0.08, "Zr13": 0.06}}], "included_correction_for_periodic_images_eV": 0.01, "near_atoms_angstrom": {"Zr29": [1.67, 0.62, 0.75], "Zr21": [-1.92, -0.39, 0.48], "Zr20": [0.45, -1.0, -1.74], "O86": [-1.55, -1.36, -1.31], "O81": [0.5, 0.24, 2.48], "O76": [2.37, -0.83, -0.73], "O56": [0.72, 2.43, 1.1], "O100": [-0.15, 0.76, -2.7], "O75": [-2.31, 1.59, -0.86], "O62": [-1.99, 1.32, 1.73], "O54": [-1.51, -2.17, 1.34], "O65": [0.72, -3.01, -0.52], "O70": [2.65, -1.03, 1.9], "Zr15": [-1.0, 2.57, -2.23], "O69": [3.08, 1.75, -0.56], "Zr35": [-0.28, 2.11, 2.96], "Zr24": [2.56, -2.63, 0.49], "O120": [1.97, -0.58, -3.33], "O64": [-3.84, -0.63, -0.5], "O73": [-3.48, -0.82, 2.19], "O101": [0.42, -2.74, -3.15], "O79": [3.51, 1.55, 2.04]}}, "change of HSE06's formation energy in a cell of twice the area, eV": 0.01, "higher_forms_without_the_electronic_search": {"HSE06": [{"eV_higher": 0.07, "net_spin_moment_mu_B": 1, "new_bonds_angstrom": {"Zr21–O81": 2.24, "Zr35–O124": 2.24, "Zr49–O255": 2.49}, "broken_bonds_angstrom": {"Zr45–O124": 3.03, "Zr50–O255": 3.53}}]}}, {"charge": "−2", "formation_energy_eV": {"HSE06": 16.49, "HISS": 18.46, "r²SCAN": 15.04}, "in_HSE06": {"net_spin_moment_mu_B": 0, "atoms": [{"atom": "Zr29", "bonds_angstrom": {"O56": 2.091, "O81": 2.168, "O76": 2.205, "O69": 2.227, "O70": 2.28, "O79": 2.518}, "iao_charge": 1.07, "iao_charge_in_the_clean_stack": 1.59}, {"atom": "Zr21", "bonds_angstrom": {"O54": 2.031, "O86": 2.061, "O62": 2.126, "O64": 2.189, "O73": 2.391, "O75": 2.426}, "iao_charge": 1.34, "iao_charge_in_the_clean_stack": 1.6}, {"atom": "Zr20", "bonds_angstrom": {"O86": 2.087, "O100": 2.136, "O76": 2.207, "O120": 2.246, "O101": 2.334, "O65": 2.383}, "iao_charge": 1.11, "iao_charge_in_the_clean_stack": 1.61}], "distances_across_the_defect_angstrom": {"Zr29–Zr20": 3.07, "Zr21–Zr20": 3.27, "Zr29–Zr21": 3.66}, "largest_move_of_a_host_atom_angstrom": {"within 5 Å": 0.27, "beyond": 0.11}, "localised_orbitals": [{"eV": 3.58, "spin": "both", "filling": 1.0, "share_on_the_near_atoms": 0.9, "largest_shares": {"Zr29": 0.25, "Zr20": 0.24, "Zr21": 0.22}}, {"eV": 4.72, "spin": "both", "filling": 1.0, "share_on_the_near_atoms": 0.77, "largest_shares": {"Zr29": 0.23, "Zr20": 0.19, "Zr13": 0.08, "O76": 0.07}}], "included_correction_for_periodic_images_eV": 0.04, "near_atoms_angstrom": {"Zr29": [1.65, 0.61, 0.68], "Zr21": [-1.88, -0.38, 0.48], "Zr20": [0.49, -0.96, -1.7], "O86": [-1.52, -1.35, -1.31], "O81": [0.45, 0.22, 2.45], "O76": [2.47, -0.88, -0.72], "O56": [0.71, 2.43, 1.1], "O100": [-0.21, 0.73, -2.8], "O75": [-2.32, 1.6, -0.86], "O62": [-2.0, 1.33, 1.73], "O54": [-1.52, -2.18, 1.34], "O65": [0.72, -3.04, -0.55], "O70": [2.65, -1.02, 1.93], "Zr15": [-0.97, 2.52, -2.22], "O69": [3.09, 1.78, -0.54], "Zr35": [-0.28, 2.1, 2.95], "Zr24": [2.54, -2.6, 0.48], "O64": [-3.82, -0.63, -0.49], "O120": [1.98, -0.58, -3.34], "O73": [-3.47, -0.82, 2.2], "O101": [0.46, -2.75, -3.19], "O79": [3.53, 1.56, 2.05]}}, "change of HSE06's formation energy in a cell of twice the area, eV": 0.03}], "to_add_to_HSE06's_formation_energies_eV": {"with O from monoclinic ZrO₂ that is in equilibrium with the element Zr": -5.4}, "agreement_of_the_functionals": {"formation_energies_of_one_sign": "5 of 5"}, "run_times": ["r²SCAN relaxation in our DFT code, 13 runs (266 to 267 atoms): 86 to 787 s each on 16 vCPUs (AMD EPYC, Intel Xeon).", "search of the defect's forms with the learned potential PET-MAD, 2 runs (266 atoms): 251 to 324 s each on 16 vCPUs (AMD EPYC).", "r²SCAN single point with a search for lower states in our DFT code, 7 runs (266 to 267 atoms): 254 to 1,447 s each on 16 vCPUs (AMD EPYC, Intel Xeon).", "r²SCAN rough single points on the proposed forms in our DFT code (266 atoms): 83 s on 16 vCPUs (Intel Xeon).", "relaxations with a learned potential, and not DFT, 10 runs (266 atoms): 6 to 22 s each on one shared H100.", "HSE06 relaxation in our DFT code, 5 runs (266 to 267 atoms): 598 to 1,158 s each on 16 vCPUs (AMD EPYC, Intel Xeon, Intel Xeon 6975P-C).", "HSE06 single point with a search for lower states in our DFT code, 14 runs (266 to 267 atoms): 864 to 4,609 s each on 32 vCPUs (AMD EPYC, Intel Xeon).", "HSE06 relaxation in our DFT code, 3 runs (266 atoms): 872 to 1,924 s each on 32 vCPUs (AMD EPYC, Intel Xeon).", "HISS single point with a search for lower states in our DFT code, 5 runs (266 atoms): 1,097 to 2,554 s each on 32 vCPUs (AMD EPYC, Intel Xeon).", "HISS single point with a search for lower states in our DFT code (267 atoms): 72 s on one H100.", "TASK single point with a search for lower states in our DFT code, 6 runs (266 to 267 atoms): 221 to 1,858 s each on 16 vCPUs (AMD EPYC, Intel Xeon).", "HSE06 relaxation in our DFT code (534 atoms): 2,003 s on 60 vCPUs (Intel Xeon).", "HSE06 relaxation in our DFT code, 5 runs (533 atoms): 50 to 103 s each on one H100."]}